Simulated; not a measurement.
{"formula": "La6Au2S", "space_group": "P2_1/c", "property": "electric field gradients and quadrupole couplings", "method": {"name": "r²SCAN", "program": "dft", "known_error": "These runs use the DFT code's usual PAW data, as the ground state did."}, "notes": ["The gradients are for atoms at rest. Vzz is the tensor's principal value of largest size. A coupling is the size of eQVzz/h, for the isotope's tabulated quadrupole moment Q (Stone, IAEA, INDC(NDS)-0833, 2021). A site's number counts its element's sites in the structure's order.", "Spin–orbit coupling is left out, which can move the gradients at and beside Au. In our tests it moved some heavy elements' by next to nothing, and Bi's in Bi₂Se₃ by over half.", "At La1, La2, La3 and S, a coarser mesh of k-points may change the gradient by up to a quarter, or by 0.04 × 10²¹ V/m² where it is small.", "The gradients are those of the magnetic state, whose order, uneven filling of the orbitals or slight distortion can give a site a gradient or an asymmetry that the structure's symmetry forbids. Where it makes a site's atoms differ, the largest is given. An NQR line leaves out the hyperfine field of that order, which would split it."], "caution": "Some of these results are doubtful; see the notes after them.", "values": {"sites": {"La1": {"Vzz_1e21_V_per_m2": 9.27, "asymmetry": 0.32, "isotope": "139La", "quadrupole_coupling_size_MHz": 46.2, "highest_NQR_line_MHz": 9.79}, "La2": {"Vzz_1e21_V_per_m2": -8.86, "asymmetry": 0.81, "isotope": "139La", "quadrupole_coupling_size_MHz": 44.1, "highest_NQR_line_MHz": 8.79}, "La3": {"Vzz_1e21_V_per_m2": -5.46, "asymmetry": 0.73, "isotope": "139La", "quadrupole_coupling_size_MHz": 27.2, "highest_NQR_line_MHz": 5.5}, "Au": {"Vzz_1e21_V_per_m2": 23.9, "asymmetry": 0.45, "Vzz_axis": "at 43° to its shortest bond (to La)", "isotope": "197Au", "quadrupole_coupling_size_MHz": 316, "highest_NQR_line_MHz": 163}, "S": {"Vzz_1e21_V_per_m2": 0.48, "asymmetry": 0.37, "isotope": "33S", "quadrupole_coupling_size_MHz": 0.801, "highest_NQR_line_MHz": 0.41}}}, "structure": {"cell": {"a": 7.034, "b": 7.675, "c": 12.666, "beta": 121.26}, "sites": [["La", "4e", 0.0987, 0.0347, 0.2519], ["La", "4e", 0.2385, 0.6709, 0.0661], ["La", "4e", 0.404, 0.1908, 0.0707], ["Au", "4e", 0.3284, 0.1147, 0.7636], ["S", "2a", 0, 0, 0]], "relaxed_in": "r²SCAN", "starting_structure": "a calculated one from the Alexandria database"}, "ground_state": {"method": "r²SCAN", "program": "dft", "energy_above_hull_meV_per_atom": 55, "magnetic_order": "ferromagnetic", "kind_of_order_is_decided_in_this_method": false}, "notes_on_the_results": {"notes": ["By Löwdin's projections in the DFT code, Au's d orbitals hold 9.53 electrons, and dxy + dx²−y² − (dxz + dyz)/2 − dz² is +0.01, with z along the axis of Vzz. These counts move charge from anions to cations, so they compare only between sites with like neighbours, and to about 0.03 electron. A positive imbalance makes Vzz more positive, but uneven p orbitals, which aren't counted, often outweigh it.", "The gradient at Au is less sure than the known error says. Those of linear gold(I) were 11 to 38% too small, and those of square-planar gold(III) up to 1.9 mm/s off, most of all where the measured one is near zero.", "Where the asymmetry is near 1, Vzz's sign and axis say little.", "The remaining notes are on the crystal's structure and ground state.", "The magnetic order is undecided, since a rougher run with opposed spins, which are slight within the atomic spheres, ended near or below parallel spins and wasn't followed up. DFT often gives a metal weak moments that the real one lacks, so this one's may not be real."]}, "run_times": {"this_property": ["r²SCAN single point with electric field gradients (18 atoms, 336 k-points, spin-polarised): 12 min on 16 vCPUs (Intel Xeon).", "r²SCAN single point with electric field gradients on a coarser k-mesh as a check (18 atoms, 168 k-points, spin-polarised): 11 min on 16 vCPUs (Intel Xeon).", "r²SCAN single point (18 atoms, 168 k-points, spin-polarised): 4.8 min on 16 vCPUs (Intel Xeon).", "Together these used 7.4 vCPU-hours."]}}